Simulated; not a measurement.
{"formula": "WS2", "space_group": "P-6m2", "property": "point defect", "of": {"defect": "F on S's site", "site": ["S", "2h", "1/3", "2/3", 0.0809]}, "method": {"name": "r²SCAN+rVV10 supercell at one k-point, searched from several starting structures in PBEsol, corrected for its size, and set against HSE06's band edges", "program": "VASP 6.6.1, with our DFT code for the band edges and the permittivity, and pydefect 0.10.1 for the correction"}, "notes": ["F₂ is taken as no richer than at 1000 K and 1 bar, and all else is at 0 K.", "Only the nearest neighbours are listed, so longer bonds may be left out.", "The remaining notes are on the crystal's structure and ground state.", "The gap in r²SCAN+rVV10 is typically 20 to 30% too narrow, by our tests."], "values": {"host_band_gap_eV": 1.68, "stable_charges": [1, 0, -1], "transition_levels": [{"charges": "+1/0", "above_valence_band_eV": 0.75, "below_conduction_band_eV": 0.93}, {"charges": "0/-1", "above_valence_band_eV": 1.41, "below_conduction_band_eV": 0.27}], "formation_energy_with_fermi_level_at_valence_band_top_eV": {"+1": 1.07, "0": 1.83, "-1": 3.24}, "formation_energy_with_fermi_level_in_mid_gap_eV": 1.83, "growth_for_these_energies": {"favours_the_defect": "most", "chemical_potentials_from_elements_at_0_K_eV": {"F": -3.39, "S": -1.36}, "in_equilibrium_with": ["elemental W", "solid WF₆ from the Materials Project"]}, "unpaired_electrons": {"+1": 0, "0": 1, "-1": 0}, "capture_of_a_carrier": {"charge_before": 1, "captures": "electron", "zero_phonon_line_eV": 0.93, "relaxation_energy_eV": 0.39, "mean_phonon_energy_meV": 24, "huang_rhys_factor": 15.9, "classical_barrier_to_nonradiative_capture_eV": 0.19, "emission_peak_if_radiative_eV": 0.54, "emission_width_at_300_K_eV": 0.34}}, "structure": {"cell": {"a": 3.169, "c": 19.319}, "sites": [["W", "1a", 0, 0, 0], ["W", "2h", "1/3", "2/3", 0.3233], ["S", "2g", 0, 0, 0.2424], ["S", "2g", 0, 0, 0.4042], ["S", "2h", "1/3", "2/3", 0.0809]], "relaxed_in": "r²SCAN+rVV10", "starting_structure": "a calculated one from the Alexandria database"}, "ground_state": {"method": "r²SCAN+rVV10", "program": "our DFT code", "energy_above_hull_meV_per_atom": 8, "magnetic_order": "none"}, "notes_on_the_results": {"notes": ["Charges from +1 to −1 were calculated, in a supercell of 81 atoms whose images lie 9.5 Å apart. There, at one mean-value k-point, away from Γ, VASP relaxed twelve defect structures with PBEsol, and then, with r²SCAN+rVV10, the best at each charge that the defect held. A relaxation stops, often at its first step in the second functional, once it is predicted to gain under 4 meV more in the first or 8 meV in the second, and that gain is counted. One that runs out of steps may have up to 50 meV left. The size correction (after Kumagai and Oba) uses a static permittivity of 4.8 to 12.9 by axis. Of three sites it is on the one that is lowest at a charge of +1, by 0.06 and 0.10 eV in PBEsol. Its other charges were started only there, and on another site its levels may differ.", "Aligned by the mean electrostatic potential, HSE06's valence-band top lies 0.23 eV below r²SCAN+rVV10's, and its conduction-band bottom 0.21 eV above r²SCAN+rVV10's, whose gap is 1.24 eV with the supercell's settings. These values leave out spin–orbit coupling, which narrows the ground state's gap by 0.07 eV. Unless it is said below, a deep level stays put while those edges move, so its depth changes by that edge's shift.", "At a charge of +1, it has 3 W at 2.22 Å, where S had 3 W at 2.41 Å, and lies 0.3 Å off the site. At a charge of 0, with one unpaired electron and 71% of the atoms' spin on one W, it has 2 W at 2.15 Å, where S had 3 W at 2.41 Å (of which 1 W is now 2.72 Å away), and lies 0.4 Å off the site. At a charge of −1, it has 2 W at 2.16 to 2.21 Å, where S had 3 W at 2.41 Å (of which 1 W is now 2.97 Å away), and lies 0.5 Å off the site.", "At a charge of +1 the defect can capture an electron from the conduction-band bottom, which frees 0.93 eV. The atoms then move, by 2.8 amu^½ Å in mass-weighted distance, and give 0.39 eV to phonons, so the emission peaks at 0.54 eV. By the forces that set off that motion, the phonons' mean energy is 24 meV, and so the Huang–Rhys factor is 16. That makes the band 0.23 eV wide at half its height in the cold, and 0.34 eV at 300 K. The two states' parabolas cross 0.19 eV up, which is the classical barrier to capture without light. Any error in HSE06's gap passes into these energies. Stiff modes rule the phonons' mean energy, so the Huang–Rhys factor is a lower bound. In our tests in GaN, this method's emission peaks were 0.15 to 0.9 eV too low.", "The remaining notes are on the crystal's structure and ground state.", "The crystal lies 8 meV per atom above another structure of this formula, a measured one (COD 9012191) in space group P6_3/mmc."], "on_the_method": {"known_error": "Twenty donors' levels were 0.15 eV from measured ones on average, but the seven deeper than 0.1 eV were 0.4 off and the worst 1.4; formation energies were 0.5 eV off for Schottky and Frenkel pairs, nearly all in halides, and a like calculation of neutral oxygen vacancies was 0.8 eV off."}}, "run_times": {"this_property": ["Our DFT code, r²SCAN single point, 2 runs (9 atoms): 6 s (98 k-points) and 12 s (288 k-points) on 4 vCPUs (AMD EPYC).", "Our DFT code, r²SCAN single point with band energies, 3 runs (9 atoms, 98 k-points): from 6 s (bands at 8 k-points) to 14 s (bands at 67 k-points) on 4 vCPUs (AMD EPYC), summing to 29 s.", "Our DFT code, HSE06 single point with band energies (9 atoms, 162 k-points, bands at 2 k-points): 59 s on 16 vCPUs (Intel Xeon).", "Our DFT code, r²SCAN single point with band energies (9 atoms, 162 k-points, bands at 4 k-points): 9 s on 4 vCPUs (Intel Xeon).", "Our DFT code, r²SCAN DFPT Γ-point phonons, permittivity and Born charges with their ground state (9 atoms, 162 k-points, further k-points of its own for the field's response): 32 s on 16 vCPUs (Intel Xeon).", "pydefect, finite-size charge corrections, 12 runs: 2 to 5 s each on 4 vCPUs (Intel Xeon), summing to 30 s.", "Its runs, timed or not, include those on the perfect crystal, and any on an element, but not those behind its hull of competing phases."]}}